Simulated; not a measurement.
{"formula": "CaLaBiTe", "space_group": "R3m", "property": "Bader charges", "method": {"name": "r²SCAN+rVV10, with Bader's analysis of the density", "program": "our DFT code", "known_error": "In our tests on over 100 crystals, our DFT code's and VASP's mean charges of an element differed by 0.01 e in the median, and by about 0.3 e at most, in perchlorates, where our DFT code's match a calculation with all the electrons."}, "notes": ["A Bader charge is not an oxidation state: in a salt it's usually smaller, and in an alloy it also counts how the atoms share the space.", "Our own script averages the atoms' charges, and gives any maximum of the density on a bond between two like atoms of a non-metal or metalloid to those atoms.", "The values leave out spin–orbit coupling.", "The remaining notes are on the crystal's structure and ground state.", "The ground state's two gaps alone don't show whether spin–orbit coupling has inverted the bands.", "Without spin–orbit coupling, the gap in r²SCAN+rVV10 of a compound of Pb, Bi or Po can be far wider than the real one, as it is in PbTe and Bi₂Te₃.", "With spin–orbit coupling a gap in r²SCAN+rVV10 is usually too narrow, unless the bands are inverted, so it needn't be nearer the real one than the gap without."], "values": {"mean_charges_e": {"Ca": 1.44, "La": 1.63, "Bi": -1.68, "Te": -1.39}, "mean_basin_volumes_Å3": {"Ca": 15.4, "La": 24.5, "Bi": 49.8, "Te": 48.5}}, "structure": {"cell": {"a": 4.63, "c": 22.344}, "sites": [["Ca", "3a", 0, 0, 0], ["La", "3a", 0, 0, 0.4948], ["Bi", "3a", 0, 0, 0.7472], ["Te", "3a", 0, 0, 0.2498]], "relaxed_in": "r²SCAN+rVV10", "starting_structure": "a calculated one from the Alexandria database"}, "ground_state": {"method": "r²SCAN+rVV10", "program": "our DFT code", "energy_above_hull_meV_per_atom": 68, "magnetic_order": "none"}, "run_times": {"this_property": ["Our DFT code, r²SCAN+rVV10 single point with Bader charges (4 atoms, 256 k-points): 13 s on 4 vCPUs (AMD EPYC)."]}}